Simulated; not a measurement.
{"formula": "V2FePt3", "space_group": "Cmmm", "property": "plasma frequency and Fermi velocity", "method": {"name": "r²SCAN", "program": "The DFT code and BoltzTraP2 26.3.1", "known_error": "In our tests on 28 metals, its plasma frequencies missed the measured ones by 13% in the median and were mostly too high, most of all in the magnets Fe and FeSn, at 1.7 and 2.6 times the measured."}, "notes": ["BoltzTraP2 interpolated the bands from 3678 irreducible k-points. The sums over the Fermi surface are at 300 K, without spin–orbit coupling. The plasma frequency is Drude's, unscreened. All electrons are taken to have one mean free path λ, which isn't calculated. Correlations that make electrons heavier are left out.", "These are the figures of the magnetic order that is given, and can change much with that order.", "The remaining notes are on the crystal's structure and ground state.", "r²SCAN puts the magnetic metals Cr, Fe and Co too low in energy beside many of their compounds, so one that has been made can seem unstable, most of all where that element is among its competing phases.", "r²SCAN can give a metal moments that are too large, or that the real one lacks, and can choose the wrong order.", "r²SCAN's large moments on V made several metals' volumes over 5% too large in our tests."], "values": {"plasma_frequency_eV": 3.49, "rms_fermi_velocity_1e5_m_per_s": 3.35, "resistivity_times_mean_free_path_1e-16_ohm_m2": 14.7, "lowest_plasma_frequency_eV": 2.2, "highest_plasma_frequency_eV": 4.38, "resistivity_times_mean_free_path_along_best_axis_1e-16_ohm_m2": 9.31, "resistivity_times_mean_free_path_along_worst_axis_1e-16_ohm_m2": 38.1}, "structure": {"cell": {"a": 3.859, "b": 11.538, "c": 3.834}, "sites": [["V", "4i", 0, 0.3348, 0], ["Fe", "2a", 0, 0, 0], ["Pt", "2c", 0.5, 0, 0.5], ["Pt", "4j", 0, 0.1657, 0.5]], "relaxed_in": "r²SCAN", "starting_structure": "a calculated one from the Alexandria database"}, "ground_state": {"method": "r²SCAN", "program": "dft", "energy_above_hull_meV_per_atom": 29, "magnetic_order": "antiferromagnetic"}, "notes_on_the_results": {"notes": ["The plasma frequency is 4.38 eV along c, 3.56 along a and 2.20 along b, with a root mean square of 3.49. On their own k-mesh, these sums have 0.59 states per eV and atom at the Fermi level.", "The resistivity times λ is 9.31 × 10⁻¹⁶ Ω m² along c, 14.3 along a and 38.1 along b, with a harmonic mean of 14.7."]}, "run_times": {"this_property": ["r²SCAN single point with band energies, 21 runs (12 atoms, 486 k-points, spin-polarised): from 23 s (bands at 268 k-points) to 65 s (bands at 409 k-points) on 16 vCPUs, summing to 15 min.", "BoltzTraP2, band interpolation and Boltzmann transport, 4 runs (12 atoms, 26 bands): from 7 s (90 irreducible k-points) to 20 s (1,404 irreducible k-points) on 4 vCPUs (AMD EPYC), summing to 43 s.", "BoltzTraP2, band interpolation and Boltzmann transport (12 atoms, 26 bands, 3,678 irreducible k-points): 61 s on 32 vCPUs (AMD EPYC).", "Together these used 4.6 vCPU-hours."]}}